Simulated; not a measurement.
{"formula": "Hf2MoCo", "space_group": "P4/mmm", "property": "relaxed structure and formation energy", "method": {"name": "r²SCAN", "program": "dft", "known_error": "On magnetic metals in our tests, it missed measured formation enthalpies by 0.08 eV per atom and volumes by 2% on average. Its competing phases and elements may have used any of our builds. Put on one zero, their energies agreed within 0.13 meV per atom in nine of ten, but about one magnetic run in fifty ended in another state."}, "notes": ["A learned potential took the relaxation's first steps, and DFT finished it. No distortion of lower symmetry was looked for, except any that an order of spins or orbitals brings, so the crystal may be unstable against one.", "The values with spin–orbit coupling rest on a further run, with no atom moved and the spins started along c. All the others leave it out.", "The hull is built from a list of measured and predicted phases of these elements, in the same method. Most of those were relaxed by a learned potential and then loosely by DFT, which in a few left the potential's cell as it was.", "In our tests the cohesive energies of 22 transition metals missed by 0.4 eV per atom on average, and a compound carries its elements' errors in proportion.", "The states at the Fermi level are averaged over about 0.1 eV.", "The formation energy is relative to hcp Hf, bcc Mo and ferromagnetic fcc Co (lower in r²SCAN than its usual form).", "r²SCAN puts the magnetic metals Cr, Fe and Co too low in energy beside many of their compounds, so one that has been made can seem unstable, most of all where that element is among its competing phases. In our tests, the formation energies of CoSb, Co₂P, Zr₂Co, HfCo₂, FeGe, FeSi and Cr₃Si lay about 0.1 to 0.2 eV per atom above measured ones, but those of Pt's alloys with Cr or Fe (CrPt₃, FePt, FePt₃ and Fe₃Pt) lay about as far below.", "r²SCAN can give a metal moments that are too large, or that the real one lacks, and can choose the wrong order."], "values": {"formation_energy_eV_per_atom": -0.185, "energy_above_hull_meV_per_atom": 89, "cohesive_energy_eV_per_atom": 5.96, "band_gap_eV": 0.0, "states_at_fermi_level_per_eV_per_atom": 0.76, "unenhanced_sommerfeld_coefficient_mJ_per_K2_per_mol_of_atoms": 1.78, "density_g_per_cm3": 12.47, "volume_Å3_per_atom": 17.04, "magnetic_order": "antiferromagnetic", "kind_of_order_is_decided_in_this_method": true, "net_moment_μB_per_formula_unit": 0.0, "formation_energy_with_spin_orbit_eV_per_atom": -0.192, "band_gap_with_spin_orbit_eV": 0.0, "states_at_fermi_level_with_spin_orbit_per_eV_per_atom": 0.76, "dimensions_of_bonding": 3, "is_polar": false, "nearest_neighbours_Å": {"Hf–Co": 2.79, "Hf–Mo": 2.83}, "neighbours": {"Hf": "4 Co at 2.79 Å, 4 Mo at 2.83 Å and 6 Hf (1 at 3.16, 4 at 3.25 and 1 at 3.31 Å)", "Mo": "8 Hf at 2.83 Å, 2 Co at 3.24 Å and 4 Mo at 3.25 Å", "Co": "8 Hf at 2.79 Å, 2 Mo at 3.24 Å and 4 Co at 3.25 Å"}, "lowest_mixture_of_other_formulas": [{"formula": "HfCo", "space_group": "Pm-3m", "share_of_atoms": 0.458, "formation_energy_eV_per_atom": -0.412, "structure_is_from": "the Materials Project"}, {"formula": "Hf9Mo4Co", "space_group": "P6_3/mmc", "share_of_atoms": 0.292, "formation_energy_eV_per_atom": -0.148, "structure_is_from": "the Materials Project"}, {"formula": "HfMo2", "space_group": "Fd-3m", "share_of_atoms": 0.25, "formation_energy_eV_per_atom": -0.166, "structure_is_from": "the Materials Project"}], "energy_above_that_mixture_meV_per_atom": 89}, "structure": {"cell": {"a": 3.245, "c": 6.473}, "sites": [["Hf", "2g", 0, 0, 0.2558], ["Mo", "1c", 0.5, 0.5, 0], ["Co", "1d", 0.5, 0.5, 0.5]], "relaxed_in": "r²SCAN", "before_relaxation": {"source": "a calculated one from the Alexandria database", "space_group": "P4/mmm", "cell": {"a": 3.246, "c": 6.459}, "sites": [["Hf", "2g", 0, 0, 0.2584], ["Mo", "1c", 0.5, 0.5, 0], ["Co", "1d", 0.5, 0.5, 0.5]]}}, "notes_on_the_results": {"notes": ["Another structure of this formula, one built by analogy with a form of Hf₂MoRh, in space group Fm-3m, lies 45 meV per atom above the crystal."]}, "run_times": {"relaxation_and_ground_state": ["The learned potential PET-OMat, first guess at the structure, which DFT may not use (4 atoms): 10 s on 4 vCPUs (Intel Xeon).", "r²SCAN single point, 11 runs: from 6 s (4 atoms, 128 k-points, spin-polarised) to 37 s (16 atoms, 162 k-points, spin-polarised, light settings) on 4 vCPUs (AMD EPYC), summing to 3.3 min.", "r²SCAN single point, 2 runs (spin-polarised): 22 s (16 atoms, 180 k-points, light settings) and 33 s (8 atoms, 1,536 k-points) on 16 vCPUs.", "r²SCAN relaxation (4 atoms, 512 k-points, spin-polarised, 5 steps): 19 s on 4 vCPUs (AMD EPYC).", "r²SCAN relaxation, 2 runs (spin-polarised): 13 s (8 atoms, 256 k-points, 4 steps) and 40 s (4 atoms, 3,072 k-points, 5 steps) on 16 vCPUs.", "r²SCAN single point with band energies (8 atoms, 1,536 k-points, bands at 175 k-points, spin-polarised): 35 s on 16 vCPUs (Intel Xeon).", "r²SCAN single point with density of states (8 atoms, 243 k-points, 1,944-point k-mesh for the density of states, spin-polarised): 15 s on 16 vCPUs (Intel Xeon).", "r²SCAN+SOC single point with density of states (8 atoms, 243 k-points, 1,944-point k-mesh for the density of states): 41 s on 16 vCPUs (AMD EPYC).", "Together these used 68 vCPU-minutes."]}}